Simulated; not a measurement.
{"series": "addition to dangling bonds, as the face changes (reaction: SiH₂(g) → SiH₂*; crystal: Si; cover of the other sites: none)", "what_changes": "the face", "about": "These values are gathered from the members' own records, and the series may have further members that aren't given here. A pair of members is compared in the methods that have both. The methods disagree on it if two put it in opposite orders, each by more than any stated margin, and it's otherwise too close to tell if one is within that margin. Signs are counted likewise. A percentage is null where the mean size is within the margin. Agreement between methods doesn't show that they're right.", "quantities": [{"quantity": "the largest rise on the whole way from the reactants to the products, any desorption included, in eV", "methods_and_checks": ["Plane-wave PAW DFT on slabs in the DFT code, with no zero-point terms. A learned potential proposed the structures, r²SCAN+rVV10 converged them, and any other method is a single point on those. This sort of step missed our check against measurements. Against the measured activation energy of acetylene's sticking on Si(001), with zero-point terms added and the lowest of our mechanisms, r²SCAN+rVV10 was 0.50 eV too low (311% of its size). On the same structures the error was 0.48 eV (302%) in HSE06-D3(BJ), 0.41 eV (255%) in rev-vdW-DF2, 0.01 eV (6%) in RPBE. An apparent activation energy of sticking is only a rough measure of the saddle's energy from the gas. RPBE has no dispersion term, so can put a state that dispersion binds, as it does a large adsorbed molecule, far too high. The methods' agreement is therefore also counted without it."], "members": [{"member": "(001)-2×1 with rebonded SB steps, at two neighbouring rebonded atoms at a step's foot (bare Si and bare Si)", "note": "No saddle was found. Its own record lists a doubt.", "r²SCAN+rVV10": 0.0}, {"member": "(001)-2×1, at the two atoms of one dimer (bare Si and bare Si)", "note": "No saddle was found. Its own record lists a doubt.", "r²SCAN+rVV10": 0.0}]}, {"quantity": "the reaction energy, in eV", "methods_and_checks": ["Plane-wave PAW DFT on slabs in the DFT code, with no zero-point terms. A learned potential proposed the structures, r²SCAN+rVV10 converged them, and any other method is a single point on those. This sort of step missed our check against measurements. Against the measured activation energy of acetylene's sticking on Si(001), with zero-point terms added and the lowest of our mechanisms, r²SCAN+rVV10 was 0.50 eV too low (311% of its size). On the same structures the error was 0.48 eV (302%) in HSE06-D3(BJ), 0.41 eV (255%) in rev-vdW-DF2, 0.01 eV (6%) in RPBE. An apparent activation energy of sticking is only a rough measure of the saddle's energy from the gas. RPBE has no dispersion term, so can put a state that dispersion binds, as it does a large adsorbed molecule, far too high. The methods' agreement is therefore also counted without it."], "members": [{"member": "(001)-2×1 with rebonded SB steps, at two neighbouring rebonded atoms at a step's foot (bare Si and bare Si)", "note": "Its own record lists a doubt.", "r²SCAN+rVV10": -4.04, "HSE06-D3(BJ)": -4.0, "rev-vdW-DF2": -3.58, "RPBE": -3.26}, {"member": "(001)-2×1, at the two atoms of one dimer (bare Si and bare Si)", "note": "Its own record lists a doubt.", "r²SCAN+rVV10": -3.72, "HSE06-D3(BJ)": -3.66, "rev-vdW-DF2": -3.29, "RPBE": -2.97}], "agreement": {"margin": 0.03, "all methods but RPBE": {"on_each_member's_sign": {"agree": 2, "disagree": 0}, "on_each_pair's_order": {"agree": 1, "disagree": 0}}, "all methods": {"on_each_member's_sign": {"agree": 2, "disagree": 0}, "on_each_pair's_order": {"agree": 1, "disagree": 0}}, "HSE06-D3(BJ) against r²SCAN+rVV10": {"on_each_member's_sign": {"agree": 2, "disagree": 0}, "on_each_pair's_order": {"agree": 1, "disagree": 0}, "mean_difference": 0.05, "mean_absolute_difference_as_percent_of_the_mean_size": 1.3, "mean_absolute_difference_in_changes_between_members_as_percent_of_their_mean_size": 6.3}, "rev-vdW-DF2 against r²SCAN+rVV10": {"on_each_member's_sign": {"agree": 2, "disagree": 0}, "on_each_pair's_order": {"agree": 1, "disagree": 0}, "mean_difference": 0.445, "mean_absolute_difference_as_percent_of_the_mean_size": 11.5, "mean_absolute_difference_in_changes_between_members_as_percent_of_their_mean_size": 9.4}, "RPBE against r²SCAN+rVV10": {"on_each_member's_sign": {"agree": 2, "disagree": 0}, "on_each_pair's_order": {"agree": 1, "disagree": 0}, "mean_difference": 0.765, "mean_absolute_difference_as_percent_of_the_mean_size": 19.7, "mean_absolute_difference_in_changes_between_members_as_percent_of_their_mean_size": 9.4}}}]}